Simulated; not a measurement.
{"what": "The least recoil energy that knocks MoH off a surface, as in sputtering and in the ion step of plasma atomic layer etching", "surface": "bare Mo(110), then modified (added H: 6 in the cell, or 7.2 per nm²)", "kick": "It's given to the group MoH, led by its Mo, with ligands that it shared with its neighbours, along the outward normal.", "series": "Other records change the material, its ending, the modifier, its coverage, the kicked atoms or the angle.", "method": "Born–Oppenheimer molecular dynamics in plane-wave PAW DFT, with r²SCAN in VASP, a cutoff of 400 eV and no dipole correction. It has a shifted 2×2 mesh, Gaussian smearing of 0.2 eV, whose free energy it follows, and the PAW files H and Mo.", "search": "The kicked atoms are given one common velocity, and the rest start still, at 0 K. Velocity Verlet moves them on VASP's forces, with no thermostat and a time step that keeps each move under about 0.1 Å. As bonds stretch, the electrons are solved again from spin-polarised starts, and a lower state is taken. A trial near the threshold then goes back to about where that state became the lower. The energy that it still gains is added to the outward motion of the kicked atoms and their ligands. A trial ends once the leading atom has turned back, or has come clear, with whatever it carries, by 2.5 Å more than the covalent radii's sum and at least 4 Å, or by 0.8 Å less once it's over the whole slab and pulled by under 0.2 eV/Å. One that does neither in 1.6 ps or 700 steps, or that nears the slab's next image, counts as not leaving. One that is clear counts as leaving if it has energy to spare. That is its kinetic energy along the normal, less the binding that remains and the numerical drift of the total energy, of which a hot molecule, or one with atoms that weren't kicked, is charged only its rise's share. The binding comes from the slab and the fragment calculated apart, each neutral and as it stands. Kicks are tried until one that takes it off and one that doesn't lie within 6%. That assumes that a stronger kick never does less, which can fail where the atom runs into others or can take them with it. Where that seemed likely, a weaker kick was tried too.", "limits": "This is one site and one direction, and counts only the first flight. What leaves is taken to be neutral, and the electrons stay in their lowest state that was found. Their total spin is free to change, which a real flight may be too quick for, and would then cost more. There are no vibrations, which would spread the threshold, and no spin–orbit coupling, which would lower it for a heavy open-shell atom. It isn't the ion energy at which sputtering begins, since an ion passes on only part of its energy, and that has to be turned outwards.", "check_against_measurements": "Three thresholds in r²SCAN were checked against electron-beam damage. A threshold's largest part is the energy to free an atom, which was checked by 24 elements' cohesive energies, without zero-point or spin–orbit terms. In r²SCAN those are a mean of 0.36 eV (6%) off, and the differences between elements 0.51 eV (25%), of which 94% have the right sign. The three thresholds meet the marks that were set beforehand, but those differences miss theirs, of 20%, so a comparison between elemental solids is rough. Mo's own cohesive energy is 5.70 eV, 16.5% under the measured one (Kittel, 2005). Its bonds to other elements weren't checked.", "slab": "Mo₆₀H₆, over 84 Å². The slab was cut from the bulk crystal, with 5 atomic layers. The lowest 2 are held at the bulk's places. The modified layer is the lowest, in r²SCAN+rVV10 in our DFT code, of those that learned potentials proposed after 10,857 trial structures. A plasma leaves a layer that is less ordered, and often thicker. Its lattice is r²SCAN+rVV10's, from our DFT code. Its free atoms were relaxed in r²SCAN in VASP, to a largest force of 0.02 eV/Å.", "threshold_in_r²SCAN": {"eV": 7.88, "between_eV": [7.667, 8.089], "found": "as the middle of those two kicks, to within 2.7%", "the_Mo_leaves_just_above_it_as": "Mo"}, "the_kicked_atoms": {"about": "In r²SCAN, before the kick. Bonds are judged by distance, up to 1.25 times the covalent radii's sum, but none is counted between a compound's cations, and only one for an H on a non-metal. Bader's charges scatter by about 0.1 e between like atoms.", "kicked_mass_Da": 97.0, "depth_of_the_Mo_under_the_highest_atom_Å": 1.11, "bonds_to_the_rest_Å": {"Mo–Mo": [2.69, 2.69, 2.72, 2.72, 2.72, 2.72, 3.1, 3.1, 3.14, 3.14], "Mo–H": [2.03], "H–Mo": [1.94, 2.02]}, "bonds_within_the_group_Å": {"Mo–H": [2.03]}, "in_the_way": "Going straight, a kicked Mo would pass 1.70 Å from H 50. They're 2.03 Å apart at rest, and their covalent radii sum to 1.85.", "Bader_charges_e": {"the_kicked_Mo": 0.2, "the_whole_group": -0.23, "mean_of_the_atoms_that_hold_it": {"H": -0.43, "Mo": 0.11}}}, "frozen_removal_energy": {"about": "The energy to take the kicked atoms far away with every atom frozen, theirs and the slab's, as single points on the r²SCAN structure. The slab and the free atoms are each neutral, and each the lowest that a few starting spins led to. The other methods start from r²SCAN's electronic states, and only rVV10 has long-range dispersion. Nothing relaxes, so it's more than a desorption energy.", "eV": {"r²SCAN": 8.77, "r²SCAN+rVV10": 9.2, "PBEsol": 10.29, "RPBE": 8.14}, "the_methods": "agree that it costs energy", "spread_eV": 2.15, "spread_%_of_r²SCAN's": 24.6, "moments_in_r²SCAN_μB": {"free MoH": 5, "the slab that is left": 0.0}}, "trials_in_r²SCAN": [{"kick_eV": 7.667, "outcome": "the Mo turned back", "after_fs": 406, "steps_calculated": 188, "highest_rise_of_the_group's_centre_Å": 3.98, "gained_by_changes_of_spin_state_eV": 0.01, "drift_of_the_total_energy_%_of_the_kick": 0.1}, {"kick_eV": 8.089, "outcome": "Mo leaves", "kicked_atoms_that_the_Mo_left_behind": ["H"], "after_fs": 246, "steps_calculated": 115, "highest_rise_of_the_group's_centre_Å": 4.45, "kinetic_energy_along_the_normal_eV": 0.28, "binding_that_remains_eV": 0.15, "spare_eV": 0.12, "gained_by_changes_of_spin_state_eV": 0.01, "drift_of_the_total_energy_%_of_the_kick": 0.1}, {"kick_eV": 12.58, "outcome": "Mo leaves", "kicked_atoms_that_the_Mo_left_behind": ["H"], "after_fs": 122, "steps_calculated": 61, "highest_rise_of_the_group's_centre_Å": 4.58, "kinetic_energy_along_the_normal_eV": 4.85, "binding_that_remains_eV": 0.14, "spare_eV": 4.69, "gained_by_changes_of_spin_state_eV": 0.01, "drift_of_the_total_energy_%_of_the_kick": 0.2}], "the_slowest_flight_that_left": {"about": "In r²SCAN, after the kick of 8.089 eV. The rise, the kinetic energy and the pull are along the normal, for the centre of mass of the kicked atoms with any ligands that hung on them, less any that have broken away. Their moment is that within the PAW spheres, which hold only part of it.", "columns": ["fs", "rise_Å", "kinetic_energy_eV", "the_cell's_potential_energy_eV", "pull_back_eV_per_Å", "moment_μB"], "rows": [[13.99, 0.54, 6.9, 0.99, 3.02, 0.0], [27.19, 1.01, 5.9, 2.08, 2.18, 2.09], [42.59, 1.51, 4.62, 3.24, 2.69, 2.91], [60.13, 2.01, 3.43, 4.48, 2.75, 3.58], [82.13, 2.52, 2.11, 5.75, 1.63, 4.07], [110.73, 3.03, 1.18, 6.75, 1.34, 4.3], [145.93, 3.5, 0.68, 7.18, 0.31, 4.46], [196.18, 4.01, 0.37, 7.33, 0.17, 4.53]], "hardest_pull_eV_per_Å": 3.09, "at_a_rise_of_Å": 0.46, "as_Mo_comes_clear": {"angle_from_the_normal_deg": 2, "kinetic_energy_of_its_sideways_motion_eV": 0.0, "kinetic_energy_of_the_slab_eV": 0.3, "largest_move_of_an_atom_of_the_slab_Å": 0.34}}, "tests_of_the_method": {"The frozen removal energy in r²SCAN on a shifted 4×4 mesh": {"eV": 8.74, "difference_eV": -0.03, "difference_%": -0.4}}, "structure": {"about": "In Å, with atoms counted from 0.", "cell": [[10.428, 0.0, 0.0], [-3.792, 8.044, 0.0], [0.0, 0.0, 24.0]], "symbols": ["Mo", "Mo", "Mo", "Mo", "Mo", "Mo", "Mo", "Mo", "Mo", "Mo", "Mo", "Mo", "Mo", "Mo", "Mo", "Mo", "Mo", "Mo", "Mo", "Mo", "Mo", "Mo", "Mo", "Mo", "Mo", "Mo", "Mo", "Mo", "Mo", "Mo", "Mo", "Mo", "Mo", "Mo", "Mo", "Mo", "H", "H", "Mo", "Mo", "Mo", "Mo", "Mo", "Mo", "Mo", "Mo", "Mo", "Mo", "Mo", "Mo", "H", "H", "Mo", "Mo", "Mo", "Mo", "Mo", "Mo", "Mo", "Mo", "Mo", "Mo", "Mo", "Mo", "H", "H"], "positions": [[-0.474, 4.692, 2.0], [0.0, 7.373, 2.0], [1.422, 0.67, 2.0], [1.896, 3.352, 2.0], [2.37, 6.033, 2.0], [4.266, 2.011, 2.0], [4.74, 4.692, 2.0], [5.214, 7.373, 2.0], [6.636, 0.67, 2.0], [7.11, 3.352, 2.0], [-2.844, 6.033, 2.0], [-0.948, 2.011, 2.0], [0.948, 5.362, 4.223], [5.214, 0.0, 4.223], [2.844, 1.341, 4.223], [3.318, 4.022, 4.223], [3.792, 6.703, 4.223], [5.688, 2.681, 4.223], [6.162, 5.362, 4.223], [0.0, 0.0, 4.223], [8.058, 1.341, 4.223], [-1.896, 4.022, 4.223], [-1.422, 6.703, 4.223], [0.474, 2.681, 4.223], [2.37, 6.033, 6.444], [6.636, 0.67, 6.451], [4.266, 2.011, 6.445], [4.74, 4.692, 6.452], [3.785, 6.7, 8.695], [8.053, 1.348, 8.67], [5.695, 2.684, 8.695], [6.166, 5.355, 8.67], [5.214, 7.373, 10.774], [-0.948, 2.011, 10.853], [7.11, 3.352, 10.847], [-2.844, 6.033, 10.853], [6.433, 4.789, 11.964], [7.786, 1.913, 11.963], [7.11, 3.351, 6.444], [11.376, -2.011, 6.451], [9.006, -0.67, 6.445], [9.48, 2.011, 6.452], [8.525, 4.019, 8.695], [12.793, -1.333, 8.67], [10.435, 0.003, 8.695], [10.906, 2.673, 8.67], [9.954, 4.692, 10.774], [3.792, -0.671, 10.853], [11.849, 0.67, 10.847], [1.896, 3.352, 10.853], [11.172, 2.108, 11.964], [12.526, -0.768, 11.963], [8.058, 8.714, 6.444], [12.324, 3.352, 6.451], [9.954, 4.692, 6.445], [10.428, 7.373, 6.452], [9.472, 9.382, 8.695], [13.741, 4.03, 8.67], [11.383, 5.365, 8.695], [11.854, 8.036, 8.67], [10.902, 10.055, 10.774], [4.74, 4.692, 10.853], [12.797, 6.033, 10.847], [2.844, 8.714, 10.853], [12.12, 7.471, 11.964], [13.474, 4.594, 11.963]], "held_atoms": [0, 1, 2, 3, 4, 5, 6, 7, 8, 9, 10, 11, 12, 13, 14, 15, 16, 17, 18, 19, 20, 21, 22, 23], "kicked_atoms": [33, 37], "direction_of_the_kick": [0, 0, 1], "moves_of_over_0.2_Å_by_the_end_of_the_trial_at_8.089_eV": {"Mo 33": [-0.06, -0.02, 4.45], "H 37": [-0.07, -0.17, -0.28], "H 50": [0.01, 0.09, -0.19]}}, "run_times": ["r²SCAN relaxation in VASP (66 atoms): 595 s on 32 vCPUs (AMD EPYC).", "single point in VASP (r²SCAN), 6 runs (64 to 66 atoms): 254 to 892 s each on 32 vCPUs (AMD EPYC, Intel Xeon).", "single points of a free atom or molecule in VASP, in several spin states (r²SCAN), 2 runs (1 to 2 atoms): 252 to 260 s each on 16 vCPUs (AMD EPYC, Intel Xeon).", "a leg of a r²SCAN trajectory in VASP, 11 runs (66 atoms): 2,358 to 5,959 s each on 32 vCPUs (AMD EPYC, Intel Xeon).", "single points in VASP (r²SCAN, r²SCAN+rVV10, PBEsol, RPBE), 2 runs (64 to 66 atoms): 313 to 347 s each on 32 vCPUs (AMD EPYC, Intel Xeon).", "single points of a free atom or molecule in VASP, in several spin states (r²SCAN, r²SCAN+rVV10, PBEsol, RPBE) (2 atoms): 304 s on 16 vCPUs (Intel Xeon).", "r²SCAN single point in VASP, with Bader's charges by critic2 (66 atoms): 226 s on 32 vCPUs (AMD EPYC)."]}